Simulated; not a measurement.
{"property": "hyperfine couplings of a paramagnetic defect, as ESR and ENDOR would see them", "host": "hafnon, HfSiO₄", "formula": "HfSiO4", "defect": "B on a site of Si next to Si on a site of Hf", "symbol": "B_Si–Si_Hf", "charge": -2, "spin_S": "1/2", "method": "Every coupling is calculated by DFT, and not measured, in the plane-wave PAW program VASP 6.6.1 (a patched build), with the tensors as in Szász, Hornos, Marsman and Gali (Phys. Rev. B 88, 075202). Each is under its method's name: the screened hybrid HSE06; DD-PBE0, an unscreened hybrid with a share of 1/ε∞ = 0.269 of exact exchange (with ε∞ from r²SCAN in our DFT code); the meta-GGA r²SCAN; or the GGA PBEsol. With less exact exchange a trapped carrier tends to spread further. The cell has 180 sites, on r²SCAN's lattice from our DFT code, with the Γ point alone, a cutoff of 400 eV and the PAW files B, Hf_sv, O and Si_GW. The starting structure and the spin came from an earlier search over sites, shapes and spins, in r²SCAN and HSE06 in our DFT code. HSE06 relaxed it at that spin, aiming at forces under 0.05 eV/Å. Each method was then made self-consistent at that one structure and spin, from HSE06's orbitals. The contact term includes VASP's perturbative term for the core's polarisation at B and O, which VASP finds with a GGA's potential in every method. It leaves out the frozen core's polarisation at Hf and Si. No quadrupole coupling is given for Hf, as the field gradient there depends too much on the PAW file or on spin–orbit coupling. The calculation is scalar-relativistic, with no spin–orbit coupling, and so has no g shift and no orbital term. It has no vibrations either. Nuclear spins, moments and abundances are from EasySpin's table, after Stone (IAEA INDC(NDS)-0658 and 0650).", "lab_check": "For nuclei other than transition-metal guests' own, the method passed its check against 73 measured couplings of 45 centres: HSE06's median error in a coupling's size was 7%, with 65 within 30%. DD-PBE0's was 7%, r²SCAN's 10% and PBEsol's 19%. HSE06's median error in 16 measured quadrupole couplings' sizes was 8%, and 58 of 71 centres had the point group of their source's model. Signs weren't checked, and many of the measured values were read from abstracts or from others' tables. Another 8 measured centres have no finished calculation.", "known_error": "In tests in HSE06 on a few centres, the largest coupling of the atom with the most spin changed by up to 7% in a cell twice as large (5 centres, in SiC, AlN, Si₃N₄ and HfO₂), by up to 3% with a higher cutoff and finer grids (9 centres), and by under 1% when relaxed further (10). In the first two of those tests, weaker couplings changed by up to 11% and 6%. All of those were at the Γ point. For five more centres in smaller cells of InGaZnO₄, In₂O₃ and ZnO, three of them at a mean-value point, the higher cutoff and finer grids changed none by over 4%. In narrower gaps the spin reaches further, and the errors are larger: for Se⁺ in Si, in PBEsol, 512 sites on a mesh changed the nearest Si's coupling by about 20%, and a weaker one by over a factor of two. Each PAW file was tested on a few small radicals or free ions, against all-electron X2C in PySCF in the same functional, with the coupling's operator by our own code. Each isotope below has VASP's error in a for the worst test with s-like spin, and for the worst with pure p or d spin, whose a comes from polarisation alone, where there was such a test. Those errors are percentages of the all-electron HSE06 value, and a positive one lies on the side away from zero. With p or d spin, much of r²SCAN's and PBEsol's difference from HSE06 in a is this error in the core's treatment, so b and the atoms' spins compare the functionals more fairly. The field gradients weren't tested in that way. Quadrupole couplings of B, Zn, Ga, Ge and In may be somewhat off. Searching 61 defects again, with three times the random moves, found a lower state at 7 of their 183 stable charges (4%).", "definitions": "Couplings are for H = S·A·I, with the state's whole spin S, and include the sign of the isotope's magnetic moment. The isotropic part a is the contact term. The axial part b is half of the dipolar principal value of largest size, so an axial tensor has a + 2b along its axis and a − b across it. At g = 2, 28.0 MHz splits a line by 1 mT. Vzz is the electric field gradient's principal value of largest size, and η is |Vxx − Vyy|/|Vzz|. In the methods other than HSE06, b and Vzz are from the principal values whose axes lie nearest to HSE06's. An atom's spin is the net spin, in electrons, of all the space that is nearer to it than to any other atom, so a vacancy's is shared among its neighbours. The parts by angular momentum are those within its PAW sphere, which misses much of a diffuse orbital and can take in some of a neighbour's. Places are in Å from the defect's middle. They and the axes are in the Cartesian frame of the primitive cell below. A small v is a vacancy.", "structure_in_HSE06": {"in_words": "One Si lies 0.72 Å from an 8-fold site of Hf, with 4 O at 1.75 to 2.28 Å. One B lies on a 4-fold site of Si, with 4 O at 1.46 to 1.54 Å. Those two atoms are 2.41 Å apart.", "atoms_as_element_x_y_z_spin": ["Si -0.08 0.00 -1.20 0.61", "B 0.08 0.00 1.20 0.00", "O 1.23 0.00 2.11 0.00", "O -1.05 0.00 2.13 0.00", "O 0.05 -1.12 0.14 0.03", "O 0.05 1.12 0.14 0.03", "O -1.87 0.00 -1.40 0.05", "O 2.18 0.00 -1.49 0.07", "O 0.05 -2.14 -2.20 0.06", "O 0.06 2.14 -2.20 0.06", "Hf 0.10 0.00 3.98 0.00"]}, "spin_on_all_atoms_by_element": {"HSE06": {"B": 0.0, "Hf": 0.01, "O": 0.36, "Si": 0.63}, "DD-PBE0": {"B": 0.0, "Hf": 0.01, "O": 0.36, "Si": 0.63}, "r²SCAN": {"B": 0.0, "Hf": 0.01, "O": 0.35, "Si": 0.64}, "PBEsol": {"B": 0.0, "Hf": 0.02, "O": 0.38, "Si": 0.6}}, "isotopes": {"²⁹Si": {"I": "1/2", "γ/2π_MHz/T": -8.465, "natural_abundance_percent": 4.6832, "tests_on_radicals": {"with s-like spin": {"all_electron_a_in_HSE06_MHz": -416, "VASP's_error_percent": {"HSE06": 1, "r²SCAN": -5, "PBEsol": 2}}, "with pure p spin": {"all_electron_a_in_HSE06_MHz": -145, "VASP's_error_percent": {"HSE06": 3, "r²SCAN": -15, "PBEsol": 8}}, "VASP's_error_in_b_in_HSE06_percent": -1}}, "¹¹B": {"I": "3/2", "γ/2π_MHz/T": 13.663, "Q_barn": 0.04059, "natural_abundance_percent": 80.1, "tests_on_radicals": {"with s-like spin": {"all_electron_a_in_HSE06_MHz": 375, "VASP's_error_percent": {"HSE06": 1, "r²SCAN": 2, "PBEsol": 4}}, "with pure p spin": {"all_electron_a_in_HSE06_MHz": -22.0, "VASP's_error_percent": {"HSE06": 99, "r²SCAN": -81, "PBEsol": 5}}, "VASP's_error_in_b_in_HSE06_percent": 2}}, "¹⁷O": {"I": "5/2", "γ/2π_MHz/T": -5.774, "Q_barn": -0.0256, "natural_abundance_percent": 0.038, "tests_on_radicals": {"with s-like spin": {"all_electron_a_in_HSE06_MHz": -275, "VASP's_error_percent": {"HSE06": 3, "r²SCAN": 15, "PBEsol": 6}}, "with pure p spin": {"all_electron_a_in_HSE06_MHz": -58.8, "VASP's_error_percent": {"HSE06": 5, "r²SCAN": 69, "PBEsol": 19}}, "VASP's_error_in_b_in_HSE06_percent": 2}}, "¹⁷⁷Hf": {"I": "7/2", "γ/2π_MHz/T": 1.728, "Q_barn": 3.37, "natural_abundance_percent": 18.6, "tests_on_radicals": {"with pure d spin": "none", "with s-like spin": {"all_electron_a_in_HSE06_MHz": 511, "VASP's_error_percent": {"HSE06": 10, "r²SCAN": 10, "PBEsol": 12}}, "VASP's_error_in_b_in_HSE06_percent": -7}}}, "about_the_shells": "No symmetry was imposed on the runs. The approximate point group has those of the crystal's operations that keep the nearby atoms within 0.07 Å (0.2 Å in a flexible network, if its bonds match), and the main spins and their couplings within 15%, in HSE06 or on a mesh if one was run. Spins and tensors are averaged over it, since the supercell and its k-point often have less symmetry than the defect. Where they split like nuclei by more than that, the group found is too low. A shell is the nuclei of one element that lie about as far from the defect's middle and whose principal values match within about 5% of the largest, by symmetry or by chance. Its values are their mean, and its place, neighbours and axis are those of one of them. Only the defect's own atoms, those with the most spin and the most strongly coupled are given, and none that lies nearly as close to the defect's image in the next cell. The values are for one frozen structure, whose spin can be gathered on fewer atoms than ESR finds. A real centre that hops or tunnels between like distortions shows their average, and one on another of the host's sites may differ.", "approximate_point_group": "Cs", "shells": [{"nucleus": "²⁹Si", "count": 1, "role": "the defect's own and the one with the most spin in HSE06", "place_Å": "-0.08 0.00 -1.20", "neighbours": "3 O at 1.75 to 1.80 Å", "spin_on_each_atom": {"HSE06": 0.606, "DD-PBE0": 0.608, "r²SCAN": 0.611, "PBEsol": 0.569}, "spin_in_its_sphere_in_HSE06": {"s": 0.263, "p": 0.148, "d": 0.002}, "isotropic_a_MHz": {"HSE06": -2523, "DD-PBE0": -2539, "r²SCAN": -2493, "PBEsol": -2378}, "axial_b_MHz": {"HSE06": -49.9, "DD-PBE0": -50.2, "r²SCAN": -49.9, "PBEsol": -44.4}, "principal_values_in_HSE06_MHz": [-2623, -2475, -2472], "axis_of_b_in_HSE06": "-0.37 0.00 0.93"}, {"nucleus": "¹¹B", "count": 1, "role": "the defect's own", "place_Å": "0.08 0.00 1.20", "from_the_nearest_atom_with_the_most_spin_Å": 2.41, "neighbours": "4 O at 1.46 to 1.54 Å", "spin_on_each_atom": {"HSE06": 0.001, "DD-PBE0": 0.001, "r²SCAN": 0.001, "PBEsol": 0.002}, "spin_in_its_sphere_in_HSE06": {"p": -0.001}, "isotropic_a_MHz": {"HSE06": -0.52, "DD-PBE0": -0.57, "r²SCAN": -0.65, "PBEsol": 0.06}, "core's_part_of_a_in_HSE06_MHz": 0.28, "axial_b_MHz": {"HSE06": 0.61, "DD-PBE0": 0.61, "r²SCAN": 0.6, "PBEsol": 0.59}, "principal_values_in_HSE06_MHz": [-1.46, -0.81, 0.7], "axis_of_b_in_HSE06": "-0.02 0.00 1.00", "quadrupole_coupling_eQVzz/h_MHz": {"HSE06": 0.73, "DD-PBE0": 0.74, "r²SCAN": 0.74, "PBEsol": 0.66}, "η_in_HSE06": 0.59}, {"nucleus": "¹⁷O", "count": 1, "place_Å": "2.18 0.00 -1.49", "from_the_nearest_atom_with_the_most_spin_Å": 2.28, "neighbours": "1 Si at 1.60 Å and 1 Hf at 2.17 Å", "spin_on_each_atom": {"HSE06": 0.07, "DD-PBE0": 0.07, "r²SCAN": 0.068, "PBEsol": 0.071}, "spin_in_its_sphere_in_HSE06": {"s": 0.013, "p": 0.04}, "isotropic_a_MHz": {"HSE06": -115, "DD-PBE0": -116, "r²SCAN": -121, "PBEsol": -111}, "core's_part_of_a_in_HSE06_MHz": 4.86, "axial_b_MHz": {"HSE06": -8.24, "DD-PBE0": -8.27, "r²SCAN": -8.2, "PBEsol": -8.04}, "principal_values_in_HSE06_MHz": [-132, -107, -107], "axis_of_b_in_HSE06": "1.00 0.00 -0.01", "quadrupole_coupling_eQVzz/h_MHz": {"HSE06": 2.9, "DD-PBE0": 2.89, "r²SCAN": 2.73, "PBEsol": 2.72}, "η_in_HSE06": 0.43}, {"nucleus": "¹⁷O", "count": 1, "place_Å": "-1.87 0.00 -1.40", "from_the_nearest_atom_with_the_most_spin_Å": 1.8, "neighbours": "2 Si at 1.63 to 1.80 Å and 1 Hf at 2.38 Å", "spin_on_each_atom": {"HSE06": 0.053, "DD-PBE0": 0.053, "r²SCAN": 0.051, "PBEsol": 0.053}, "spin_in_its_sphere_in_HSE06": {"s": 0.012, "p": 0.032}, "isotropic_a_MHz": {"HSE06": -109, "DD-PBE0": -109, "r²SCAN": -110, "PBEsol": -109}, "core's_part_of_a_in_HSE06_MHz": 3.57, "axial_b_MHz": {"HSE06": -7.08, "DD-PBE0": -7.11, "r²SCAN": -6.88, "PBEsol": -6.68}, "principal_values_in_HSE06_MHz": [-123, -103, -102], "axis_of_b_in_HSE06": "0.99 0.00 -0.14", "quadrupole_coupling_eQVzz/h_MHz": {"HSE06": -4.39, "DD-PBE0": -4.39, "r²SCAN": -4.22, "PBEsol": -4.13}, "η_in_HSE06": 0.89}, {"nucleus": "¹⁷O", "count": 2, "place_Å": "0.06 2.14 -2.20", "from_the_nearest_atom_with_the_most_spin_Å": 2.37, "neighbours": "1 Si at 1.61 Å and 1 Hf at 2.10 Å", "spin_on_each_atom": {"HSE06": 0.055, "DD-PBE0": 0.055, "r²SCAN": 0.054, "PBEsol": 0.058}, "spin_in_its_sphere_in_HSE06": {"s": 0.009, "p": 0.029}, "isotropic_a_MHz": {"HSE06": -83.0, "DD-PBE0": -83.3, "r²SCAN": -88.4, "PBEsol": -81.0}, "core's_part_of_a_in_HSE06_MHz": 3.5, "axial_b_MHz": {"HSE06": -6.05, "DD-PBE0": -6.08, "r²SCAN": -6.05, "PBEsol": -6.06}, "principal_values_in_HSE06_MHz": [-95.1, -77.0, -76.9], "axis_of_b_in_HSE06": "0.00 1.00 -0.04", "quadrupole_coupling_eQVzz/h_MHz": {"HSE06": -3.37, "DD-PBE0": -3.38, "r²SCAN": -3.22, "PBEsol": -3.12}, "η_in_HSE06": 0.52}, {"nucleus": "¹⁷O", "count": 2, "place_Å": "0.05 -1.12 0.14", "from_the_nearest_atom_with_the_most_spin_Å": 1.75, "neighbours": "1 B at 1.54 Å, 1 Si at 1.75 Å and 1 Hf at 2.20 Å", "spin_on_each_atom": {"HSE06": 0.03, "DD-PBE0": 0.03, "r²SCAN": 0.028, "PBEsol": 0.031}, "spin_in_its_sphere_in_HSE06": {"s": 0.002, "p": 0.024}, "isotropic_a_MHz": {"HSE06": -15.5, "DD-PBE0": -15.6, "r²SCAN": -15.3, "PBEsol": -13.7}, "core's_part_of_a_in_HSE06_MHz": 4.17, "axial_b_MHz": {"HSE06": -5.78, "DD-PBE0": -5.79, "r²SCAN": -5.42, "PBEsol": -5.53}, "principal_values_in_HSE06_MHz": [-27.0, -9.83, -9.51], "axis_of_b_in_HSE06": "-0.14 -0.39 0.91", "quadrupole_coupling_eQVzz/h_MHz": {"HSE06": 4.81, "DD-PBE0": 4.81, "r²SCAN": 4.55, "PBEsol": 4.44}, "η_in_HSE06": 0.59}, {"nucleus": "¹⁷O", "count": 1, "place_Å": "4.62 0.00 -1.45", "from_the_nearest_atom_with_the_most_spin_Å": 4.71, "neighbours": "1 Si at 1.63 Å and 2 Hf at 2.08 to 2.34 Å", "spin_on_each_atom": {"HSE06": 0.006, "DD-PBE0": 0.006, "r²SCAN": 0.007, "PBEsol": 0.008}, "spin_in_its_sphere_in_HSE06": {"s": 0.001, "p": 0.004}, "isotropic_a_MHz": {"HSE06": -8.32, "DD-PBE0": -8.16, "r²SCAN": -9.52, "PBEsol": -10.6}, "core's_part_of_a_in_HSE06_MHz": 0.62, "axial_b_MHz": {"HSE06": -1.04, "DD-PBE0": -1.03, "r²SCAN": -1.07, "PBEsol": -1.18}, "principal_values_in_HSE06_MHz": [-10.4, -7.33, -7.23], "axis_of_b_in_HSE06": "0.98 0.00 0.19", "quadrupole_coupling_eQVzz/h_MHz": {"HSE06": -2.9, "DD-PBE0": -2.9, "r²SCAN": -2.71, "PBEsol": -2.61}, "η_in_HSE06": 0.66}, {"nucleus": "¹⁷⁷Hf", "count": 2, "place_Å": "0.10 3.24 -0.41", "from_the_nearest_atom_with_the_most_spin_Å": 3.34, "neighbours": "8 O at 2.10 to 2.32 Å", "spin_on_each_atom": {"HSE06": 0.002, "DD-PBE0": 0.002, "r²SCAN": 0.003, "PBEsol": 0.004}, "spin_in_its_sphere_in_HSE06": {"d": 0.002}, "isotropic_a_MHz": {"HSE06": -2.16, "DD-PBE0": -2.18, "r²SCAN": -2.48, "PBEsol": -1.63}, "axial_b_MHz": {"HSE06": -0.08, "DD-PBE0": -0.07, "r²SCAN": -0.09, "PBEsol": -0.14}, "principal_values_in_HSE06_MHz": [-2.32, -2.11, -2.06], "axis_of_b_in_HSE06": "0.94 0.31 -0.11"}], "agreement_between_methods": {"about": "Each is against HSE06. The overlap is 1 − Σ|s − s′|/Σ(|s| + |s′|) over all atoms, and is 1 where their spins are the same. The counts and the mean are over the shells above that have a principal value of 5 MHz or more in HSE06, and the mean is of the changes' sizes, in the principal value whose axis lies nearest to that of HSE06's largest. DD-PBE0 has nearly HSE06's share of exact exchange in this host, so their agreement is little test.", "DD-PBE0": {"overlap_of_the_atoms'_spins": 1.0, "shells_with_the_same_sign_of_a": "6 of 6", "same_strongest_shell": true, "mean_change_in_the_largest_principal_value_percent": 1}, "r²SCAN": {"overlap_of_the_atoms'_spins": 0.99, "shells_with_the_same_sign_of_a": "6 of 6", "same_strongest_shell": true, "mean_change_in_the_largest_principal_value_percent": 4}, "PBEsol": {"overlap_of_the_atoms'_spins": 0.96, "shells_with_the_same_sign_of_a": "6 of 6", "same_strongest_shell": true, "mean_change_in_the_largest_principal_value_percent": 8}}, "host_crystal": {"space_group": "I4_1/amd", "primitive_cell_Å": ["3.2906 3.2906 2.9854", "-3.2906 -3.2906 2.9854", "3.2906 -3.2906 -2.9854"], "supercell_matrix": [[3, 1, 1], [-1, 0, 2], [-2, -3, -2]], "nearest_image_Å": 13.7}, "run_times": ["a rough start in PBEsol or PBEsol+U, an HSE06 relaxation, and the couplings in HSE06 and then in the three other methods, in VASP (180 atoms): 19,555 s on 16 vCPUs (AMD EPYC)."]}